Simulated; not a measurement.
{"formula": "Ba2Au3Zn4Al", "space_group": "P-4m2", "property": "electric field gradients and quadrupole couplings", "method": {"name": "r²SCAN", "program": "dft", "known_error": "These runs use's own PAW data, which differ from the ground state's."}, "notes": ["The gradients are for atoms at rest. Vzz is the tensor's principal value of largest size. A coupling is the size of eQVzz/h, for the isotope's tabulated quadrupole moment Q (Stone, IAEA, INDC(NDS)-0833, 2021). A site's number counts its element's sites in the structure's order.", "Spin–orbit coupling is left out, which can move the gradients at and beside Au. In our tests it moved some heavy elements' by next to nothing, and Bi's in Bi₂Se₃ by over half."], "caution": "Some of these results are doubtful; see the notes after them.", "values": {"sites": {"Ba": {"Vzz_1e21_V_per_m2": 0.77, "asymmetry": 0.38, "isotope": "137Ba", "quadrupole_coupling_size_MHz": 4.42, "highest_NQR_line_MHz": 2.26}, "Au1": {"Vzz_1e21_V_per_m2": 16.3, "asymmetry": 0.0, "Vzz_axis": "along c", "isotope": "197Au", "quadrupole_coupling_size_MHz": 215, "highest_NQR_line_MHz": 108}, "Au2": {"Vzz_1e21_V_per_m2": -14.9, "asymmetry": 0.31, "Vzz_axis": "along c (towards a neighbouring Zn)", "isotope": "197Au", "quadrupole_coupling_size_MHz": 197, "highest_NQR_line_MHz": 100}, "Zn1": {"Vzz_1e21_V_per_m2": 2.83, "asymmetry": 0.0, "isotope": "67Zn", "quadrupole_coupling_size_MHz": 8.34, "highest_NQR_line_MHz": 2.5}, "Zn2": {"Vzz_1e21_V_per_m2": 1.17, "asymmetry": 0.0, "isotope": "67Zn", "quadrupole_coupling_size_MHz": 3.45, "highest_NQR_line_MHz": 1.03}, "Zn3": {"Vzz_1e21_V_per_m2": 1.94, "asymmetry": 0.15, "isotope": "67Zn", "quadrupole_coupling_size_MHz": 5.72, "highest_NQR_line_MHz": 1.71}, "Al": {"Vzz_1e21_V_per_m2": -1.98, "asymmetry": 0.0, "isotope": "27Al", "quadrupole_coupling_size_MHz": 7.01, "highest_NQR_line_MHz": 2.1}}}, "structure": {"cell": {"a": 4.528, "c": 10.991}, "sites": [["Ba", "2g", 0, 0.5, 0.2511], ["Au", "1a", 0, 0, 0], ["Au", "2g", 0, 0.5, 0.6264], ["Zn", "1c", 0.5, 0.5, 0.5], ["Zn", "1d", 0, 0, 0.5], ["Zn", "2g", 0, 0.5, 0.8748], ["Al", "1b", 0.5, 0.5, 0]], "relaxed_in": "r²SCAN", "starting_structure": "a calculated one from the Alexandria database"}, "ground_state": {"method": "r²SCAN", "program": "dft", "energy_above_hull_meV_per_atom": 60, "magnetic_order": "none"}, "notes_on_the_results": {"notes": ["By Löwdin's projections in the DFT code, Au1's d orbitals hold 9.72 electrons, and dxy + dx²−y² − (dxz + dyz)/2 − dz² is −0.01, with z along the axis of Vzz; Au2's d orbitals hold 9.75 electrons, and dxy + dx²−y² − (dxz + dyz)/2 − dz² is −0.01, with z along the axis of Vzz. These counts move charge from anions to cations, so they compare only between sites with like neighbours, and to about 0.03 electron. A positive imbalance makes Vzz more positive, but uneven p orbitals, which aren't counted, often outweigh it.", "The gradient at Au1 and Au2 is less sure than the known error says. Those of linear gold(I) were 11 to 38% too small, and those of square-planar gold(III) up to 1.9 mm/s off, most of all where the measured one is near zero.", "At Ba, Zn1, Zn2, Zn3 and Al, a coarser mesh of k-points may change the gradient by up to a quarter, or by 0.04 × 10²¹ V/m² where it is small."]}, "run_times": {"this_property": ["r²SCAN single point with electric field gradients (10 atoms, 1,690 k-points): 77 s on 4 vCPUs (Intel Xeon).", "r²SCAN single point with electric field gradients on a coarser k-mesh as a check (10 atoms, 784 k-points): 32 s on 4 vCPUs (Intel Xeon).", "r²SCAN single point (10 atoms, 384 k-points): 32 s on 4 vCPUs (AMD EPYC).", "Together these used 9.4 vCPU-minutes."]}}